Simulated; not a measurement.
{"formula": "Sr2LuCrO6", "space_group": "C2/m", "property": "refractive index and optical absorption", "method": {"name": "r²SCAN+U by independent particles, moved to HSE06's gap, without excitons, local fields, phonons or spin–orbit coupling", "program": "dft", "known_error": "We have no test on magnets, and in our tests on 54 other crystals with direct gaps over 1.2 eV, it missed the refractive index measured below the gap by 3% on average."}, "notes": ["r²SCAN puts lutetium's filled 4f level too high, so it may form the valence top here or mix into it, where a real crystal's doesn't.", "HSE06 can hold up moments and open a false gap in a compound that is really a metal, as many with one d electron or a mixed valence are.", "The onsets share the error of HSE06's gap. In our tests on 44 magnetic insulators of 3d metals, HSE06 missed the measured gap, mostly an edge of absorption, by 0.7 eV on average, and was usually too wide.", "Coordinates of k are in the reciprocal axes of the conventional cell.", "The remaining notes are on the crystal's structure and ground state.", "r²SCAN+U can choose the wrong magnetic order, or give one to a crystal that really has none.", "With a U, an order of the d orbitals can distort a crystal far more than it really does."], "caution": "Some of these results are doubtful; see the notes after them.", "structure": {"cell": {"a": 9.684, "b": 5.676, "c": 5.712, "beta": 125.81}, "sites": [["Sr", "4i", 0.2479, 0, 0.7423], ["Lu", "2a", 0, 0, 0], ["Cr", "2d", 0, 0.5, 0.5], ["O", "4i", 0.2732, 0, 0.2144], ["O", "8j", 0.0316, 0.2643, 0.2988]], "relaxed_in": "r²SCAN+U (U = 1 eV on Cr)", "starting_structure": "a calculated one from the Alexandria database"}, "values": {"refractive_index_at_long_wavelengths": 2.5, "electronic_permittivity": 6.23, "refractive_index_at_589_nm": 2.61, "refractive_index_at_589_nm_by_polarisation": {"along b": 2.48, "at 20° from c": 2.57, "at 56° from a": 2.78}, "birefringence_at_long_wavelengths": 0.253, "birefringence_at_589_nm": 0.297, "abbe_number": null, "onset_of_direct_absorption_at_1_per_μm_eV": 1.76, "onset_above_band_gap_eV": 0.23, "onset_of_direct_absorption_at_10_per_μm_eV": 1.78, "direct_absorption_at_589_nm_per_μm": 7.7, "efficiency_of_an_ideal_solar_cell_0.5_μm_thick_by_direct_absorption_percent": 23.4}, "ground_state": {"method": "r²SCAN+U", "program": "dft", "energy_above_hull_meV_per_atom": 92, "magnetic_order": "ferromagnetic"}, "notes_on_the_results": {"notes": ["Every transition is moved up by 1.28 eV, which makes the least direct gap 1.76 eV, as in HSE06. The band gap in HSE06 is 1.53 eV, and without a phonon or the flip of a spin nothing is absorbed between the two.", "The transition across r²SCAN+U's least direct gap, at a point near k = (0.3, 0.27, −0.25), is weak: its Kane energy 2|p|²/m is 0.07 eV, as a mean over polarisations. No transition at that point up to 3.0 eV higher has a mean Kane energy of 1 eV. But absorption is strong just above that gap, so the transition across the least direct gap doesn't describe the edge.", "Up to 9 eV, the mean ε₂, smoothed by 0.1 eV, has peaks of 4.5 at 1.9 eV, 4.7 at 3.3 eV, 3.6 at 5.4 eV and 4.6 at 6.0 eV.", "Light of 589 nm lies above the direct gap, so the index there is the real part of a complex one, which we haven't tested and which can change fast with the wavelength. The mean index doesn't rise from 656 nm to 486, where it is 2.60 and 2.50, so it has no Abbe number.", "Sunlight (AM1.5G) offers 27.9 mA/cm² above the band gap of 1.53 eV, of which a film 500 nm thick on a mirror, with no reflection at its front, absorbs 20.7 by direct transitions. With only the radiative loss of a perfect absorber with that gap, a film's efficiency would be 23.4%. That is as uncertain as the absorption near the edge.", "The shift exceeds the gap that it corrects, so the strength of the absorption near the edge is uncertain. Where that absorption is strong, the index is uncertain too, even at long wavelengths. In a magnet one shift for all transitions is crude, and those within an ion's own shell, which colour many such crystals, are missing.", "The remaining notes are on the crystal's structure and ground state.", "The crystal's relaxation began in space group Fm-3m with 10 atoms in the primitive cell, and didn't keep that symmetry.", "In our tests on oxides of tetravalent or pentavalent Cr, so narrow a gap in r²SCAN with a U was typically a quarter of HSE06's. So it may be several times too narrow, though the only one that we could set against measurement was too wide."]}, "run_times": {"this_property": ["HSE06 single point with band energies (10 atoms, 60 k-points, bands at 9 k-points, spin-polarised): 52 s on 16 vCPUs (Intel Xeon).", "r²SCAN+U single point with independent-particle optics (10 atoms, 300 k-points, 150-point k-mesh for the optics, 97 bands, k·p interpolation between the k-points, spin-polarised): 66 s on 16 vCPUs (Intel Xeon).", "r²SCAN+U single point with independent-particle optics (10 atoms, 300 k-points, 1 k-point for the optics, 33 empty bands, spin-polarised): 36 s on 16 vCPUs (Intel Xeon).", "Together these used 41 vCPU-minutes."]}}